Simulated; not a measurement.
{"formula": "C12H36Cl3CrO6S6", "space_group": "R-3", "property": "orbital make-up of the electronic states", "method": {"name": "r²SCAN+rVV10, with Löwdin's projections of the states", "program": "our DFT code", "known_error": "In our tests on 61 crystals, our DFT code and VASP agreed within 0.05 eV on a centre and 1 point on a share nine times in ten, but another choice of orbitals often changes a share by 10 to 60% of itself, and typically moves a centre by 0.1 eV, or by 0.3 for an early metal's d and 0.7 for a metal's p."}, "notes": ["Our DFT code projects the states on free atoms' orbitals, made orthogonal by Löwdin's method, and our own script averages over energy, so counts and shares are approximate.", "A shell's centre is the mean energy of the middle 80% of its filled states, over all its element's atoms, and its marks are the means around their 10% and 90% points. Its count includes its share of the bonds, so a formally empty shell has one too.", "What a shell has below the lowest energy that is counted, as in the 2s bands of N, O and F, is left out, so its count can be short.", "Energies are from the valence-band top, and states are counted down to −12 eV. A shell may have gaps between its marks, so its centre is a mean and needn't be a level. Weight in a distant band can pull a mark far out, and the centre too.", "The shares of the highest filled and the lowest empty state are means over any states that are degenerate with them. Those within 0.3 eV can differ, since a flatter band nearby can outweigh that state.", "The rest of the states lies in shells that aren't named, such as most elements' outer s, or in no orbital, as between the atoms. Most metals' empty p shells aren't projected on, so their neighbours' counts and shares take in part of that weight.", "The remaining notes are on the crystal's structure and ground state.", "Without a U, the gap in r²SCAN+rVV10 of a compound with moments on an open d shell can be several times too narrow.", "r²SCAN+rVV10 can choose the wrong magnetic order, or give one to a crystal that really has none."], "caution": "The crystal's structure or ground state is in some doubt; see the notes after the results.", "values": {"filled_shells": {"Cr 3d": {"electrons_per_atom": 4.1, "centre_eV": -1.91, "lower_mark_eV": -6.2, "upper_mark_eV": -0.1}, "H 1s": {"electrons_per_atom": 0.6, "centre_eV": -5.43, "lower_mark_eV": -8.9, "upper_mark_eV": -3.7}, "C 2p": {"electrons_per_atom": 3.4, "centre_eV": -5.32, "lower_mark_eV": -7.2, "upper_mark_eV": -3.1}, "O 2p": {"electrons_per_atom": 4.8, "centre_eV": -4.0, "lower_mark_eV": -7.6, "upper_mark_eV": -1.3}, "S 3p": {"electrons_per_atom": 2.7, "centre_eV": -4.84, "lower_mark_eV": -7.1, "upper_mark_eV": -1.3}, "Cl 3p": {"electrons_per_atom": 5.8, "centre_eV": -0.44, "lower_mark_eV": -0.9, "upper_mark_eV": -0.2}}, "shares_within_0.3_eV_of_the_valence_band_top_percent": {"Cl 3p": 80, "Cr 3d": 8, "O 2p": 4, "C 2p": 4, "S 3p": 1, "H 1s": 1, "the rest": 2}, "shares_within_0.3_eV_of_the_conduction_band_bottom_percent": {"Cr 3d": 70, "O 2p": 12, "S 3p": 4, "C 2p": 2, "H 1s": 1, "the rest": 11}, "shares_of_the_highest_filled_state_percent": {"Cr 3d": 56, "O 2p": 23, "Cl 3p": 12, "C 2p": 4, "S 3p": 1, "H 1s": 1, "the rest": 4}, "shares_of_the_lowest_empty_state_percent": {"Cr 3d": 64, "O 2p": 17, "C 2p": 2, "S 3p": 2, "H 1s": 2, "the rest": 13}, "other_spins_edge_below_the_valence_band_top_eV": 0.17, "other_spins_edge_above_the_conduction_band_bottom_eV": 0.26, "top_and_bottom_have_opposite_spins": false}, "structure": {"cell": {"a": 10.494, "c": 20.639}, "sites": [["Cr", "3a", 0, 0, 0], ["H", "18f", 0.0175, 0.2544, 0.6809], ["H", "18f", 0.0147, 0.8047, 0.1871], ["H", "18f", 0.0429, 0.6275, 0.4833], ["H", "18f", 0.0488, 0.4368, 0.9588], ["H", "18f", 0.0345, 0.2602, 0.4925], ["H", "18f", 0.0448, 0.8539, 0.3909], ["C", "18f", 0.0153, 0.7474, 0.3693], ["C", "18f", 0.0235, 0.7247, 0.1561], ["O", "18f", 0.0416, 0.1725, 0.9463], ["S", "18f", 0.0543, 0.5801, 0.7456], ["Cl", "3b", 0, 0, 0.5], ["Cl", "6c", 0, 0, 0.2501]], "relaxed_in": "r²SCAN+rVV10", "starting_structure": "a measured one from the Crystallography Open Database"}, "ground_state": {"method": "r²SCAN+rVV10", "program": "our DFT code", "energy_above_hull_meV_per_atom": 128, "magnetic_order": "ferromagnetic", "kind_of_order_is_decided_in_this_method": false}, "notes_on_the_results": {"notes": ["The remaining notes are on the crystal's structure and ground state.", "The magnetic order is undecided, since the lowest states are too close to rank with confidence. The spins lie 9.2 Å or more apart and hardly couple, so they would be paramagnetic at all but the lowest temperatures."]}, "run_times": {"this_property": ["Our DFT code, r²SCAN+rVV10 single point with density of states (64 atoms, 3×3×3 k-mesh, 7×7×7 k-mesh for the density of states, spin-polarised): 2.8 min on 16 vCPUs (Intel Xeon)."]}}